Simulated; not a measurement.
{"formula": "V6O13", "space_group": "C2/m", "property": "the thermal expansion, the Grüneisen parameter, and the volume and bulk modulus when warm", "method": {"name": "quasi-harmonic phonons, starting from the crystal as relaxed in r²SCAN+U (U = 1 eV on V)", "program": "The DFT code; the learned potential PET-OMat; the learned potential PET-OMAD; the learned potential PET-MAD", "settings": {"functional": "r2SCAN+U", "axes": false}, "run_in": "r²SCAN+U", "in_general": "Phonons at a few wavevectors are calculated with the crystal pulled and pushed, after relaxing it in the chosen functional. Grüneisen's relation gives the expansion, at the volume of 0 K. Further anharmonicity and magnetic disorder are left out. For 50 simple crystals at 300 K, PBEsol and r²SCAN were typically 5–10% off measurement, and one time in ten a quarter off (Adachi, 2009; Corruccini and Gniewek, 1961; others). The DFT code gives the forces and stresses. Our own scripts take the compliance and the phonons by finite differences, and sum over the modes. Learned potentials, on structures that they relaxed, usually guide the choice of wavevectors and swelling."}, "structure": {"cell": {"a": 11.919, "b": 3.662, "c": 10.144, "beta": 100.83}, "sites": [["V", "4i", 0.0868, 0, 0.6385], ["V", "4i", 0.1474, 0, 0.0019], ["V", "4i", 0.2125, 0, 0.364], ["O", "2a", 0, 0, 0], ["O", "4i", 0.0607, 0, 0.4069], ["O", "4i", 0.1135, 0, 0.8033], ["O", "4i", 0.1772, 0, 0.1987], ["O", "4i", 0.2482, 0, 0.591], ["O", "4i", 0.3196, 0, 0.9991], ["O", "4i", 0.3806, 0, 0.3852]], "relaxed_in": "r²SCAN+U (U = 1 eV on V)", "starting_structure": "a measured one from the Crystallography Open Database"}, "values": {"mean_linear_thermal_expansion_at_300_K_by_r²SCAN+U_in_10⁻⁶/K": null, "mean_linear_thermal_expansion_from_300_to_1000_K_by_r²SCAN+U_in_10⁻⁶/K": null, "mean_Grüneisen_parameter_at_300_K_by_r²SCAN+U": null, "thermal_pressure_coefficient_at_300_K_by_r²SCAN+U_in_MPa/K": null, "Reuss_bulk_modulus_at_300_K_by_r²SCAN+U_in_GPa": null, "heat_capacity_at_constant_pressure_at_300_K_by_r²SCAN+U_in_J/(K·mol_of_atoms)": null, "volume_at_300_K_with_vibrations_by_r²SCAN+U_in_Å³_per_atom": null, "mean_linear_thermal_expansion_at_300_K_in_the_full_quasi-harmonic_approximation_by_r²SCAN+U_in_10⁻⁶/K": null, "share_of_the_positive_part_of_the_expansion_at_300_K_that_modes_with_a_negative_Grüneisen_parameter_cancel_by_r²SCAN+U_in_%": null}, "notes_on_the_results": {"notes": ["Thermal expansion, quasi-harmonic to first order, in the DFT code with r²SCAN+U. The expansion isn't settled, since the crystal is unstable near the volume that zero-point motion gives it, with an imaginary mode of 147i cm⁻¹ at q = (1, 0, 1/2), which has 64% of its kinetic energy on O. In a magnet that may only mean that small shifts of the atoms put the electrons in another state, or in a metal that the functional overstates the moments. Also, in the learned potential PET-OMat, which relaxes the structure in place of DFT, the crystal has an imaginary mode of 549i cm⁻¹ at rest or under a slight strain, and in DFT a frozen phonon at q = (1/2, 1/2, 0) that moves O the furthest lowers its energy by only 2.2 meV per atom with nothing relaxed. With little or no gap, the k-points can feign a fall of several meV per atom, and this tool trusts one only from 10, so whether the crystal is unstable isn't known. Here q is in the reciprocal axes of the conventional cell."]}, "run_times": {"this_calculation": ["The learned potential PET-OMat, relaxation, and quasi-harmonic phonons in supercells (19-atom unit cell): 94 s on 4 vCPUs (AMD EPYC).", "The learned potential PET-OMAD, relaxation, and quasi-harmonic phonons in supercells (19-atom unit cell): 90 s on 4 vCPUs (AMD EPYC).", "The learned potential PET-MAD, relaxation, and quasi-harmonic phonons in supercells (19-atom unit cell): 2.4 min on 4 vCPUs (AMD EPYC).", "The learned potential PET-OMat, search for soft phonons and shears in small supercells, with nothing relaxed (19-atom unit cell, 6 irreducible q-points): 46 s on 4 vCPUs (AMD EPYC).", "The learned potential PET-MAD, search for soft phonons and shears in small supercells, with nothing relaxed (19-atom unit cell, 6 irreducible q-points): 64 s on 4 vCPUs (AMD EPYC).", "r²SCAN+U single point, 137 runs (spin-polarised): from 14 s (19 atoms, 200 k-points) to 3.9 min (38 atoms, 70 k-points) on 16 vCPUs, summing to 2.5 h.", "Together these used 41 vCPU-hours."]}}